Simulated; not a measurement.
{"formula": "SnS2", "space_group": "P-3m1", "property": "the elastic constants, and the bulk, shear and Young's moduli", "method": {"name": "small strains, starting from the crystal as relaxed in vdW-DF3-opt2", "program": "VASP 6.6.1", "run_in": "vdW-DF3-opt2", "as_run": ["VASP strained the relaxed crystal, in vdW-DF3-opt2."], "by_quantity": ["bulk modulus: vdW-DF3-opt2, Hill's mean"], "in_general": "The cell is strained slightly along each independent direction, its atoms are relaxed, and the elastic constants are read from the stresses, in the ground state's own method and magnetic order. The moduli are Hill's means for a dense polycrystal at 0 K. They say how a perfect crystal gives at first, and nothing of when it yields or breaks. Our DFT code, VASP or ABINIT gives the forces and stresses, and our own scripts fit the constants to them. Outside our DFT code they also relax the atoms, and they correct VASP's stress for its cutoff."}, "notes": ["VASP strained the relaxed crystal, in vdW-DF3-opt2."], "caution": "Some of these results are doubtful; see the notes after them.", "values": {"bulk_modulus_in_GPa": 36, "shear_modulus_in_GPa": 23, "Young's_modulus_in_GPa": 56}, "structure": {"cell": {"a": 3.683, "c": 5.83}, "sites": [["Sn", "1a", 0, 0, 0], ["S", "2d", "1/3", "2/3", 0.2541]], "relaxed_in": "vdW-DF3-opt2", "starting_structure": "a measured one from the Crystallography Open Database"}, "notes_on_the_results": {"notes": ["Elastic constants in GPa (atoms relaxed under strains of about 1%, x along a and y in the plane of a and b): C₁₁ = 123, C₁₂ = 32.5, C₁₃ = 14.7, C₃₃ = 30.1, C₄₄ = 11.1, C₁₄ = −1.3.", "A polycrystal, by Hill's mean: bulk modulus 35.7 GPa, shear modulus 22.5 GPa, Young's modulus 55.8 GPa, Poisson's ratio 0.24. The crystal is so anisotropic that the mean is only a rough guide, since Reuss's and Voigt's bounds put the bulk modulus between 27.1 and 44.3 GPa and the shear modulus between 17.4 and 27.7 GPa."]}, "run_times": {"this_calculation": ["The learned potential PET-OMat, finite-difference Hessian to precondition DFT's relaxation, 5 runs (3 atoms): 8 to 9 s each on 4 vCPUs (AMD EPYC), summing to 44 s.", "VASP, vdW-DF3-opt2 relaxation in a fixed cell for the elastic constants, 5 runs (3 atoms, 288 k-points): from 15 s (1 step) to 90 s (3 steps) on 16 vCPUs (AMD EPYC), summing to 4.3 min.", "Together these used 73 vCPU-minutes."]}}